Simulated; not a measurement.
{"material": "amorphous Si₉₀O₁₀ at 2.385 g/cm³", "nominal_atomic_percent": {"O": 10.0, "Si": 90.0}, "how_its_cells_were_made": "Learned potentials (NEPs) cooled 6 melts of about 100 atoms (starting temperature 2200 to 2700 K) at 4.4 to 240 K/ps, at the stated density. Of several coolings of each, the amorphous one of lowest energy was annealed by the learned potential PET-MAD. The amorphous ones were 4 from NEP89 and 2 from the NEP fitted to PBEsol. VASP, in r²SCAN+rVV10 without spin, then relaxed each glass's atoms at 0 K. Springs hindered gas molecules from forming while it was hot. The density is an input. So fast a quench leaves far more dangling bonds than a real film has, and the composition may really crystallise or unmix.", "cell": "Number 6 of 6. One cell's values scatter about the glass's.", "atoms_in_the_cell": {"O": 10, "Si": 90}, "structure": {"method": "A learned potential's quench, last relaxed in r²SCAN+rVV10 by our DFT code.", "cubic_cell_side_angstrom": 12.323, "positions_angstrom": {"O": [[1.3, 6.94, 9.16], [0.35, 10.8, 2.89], [11.74, 2.01, 9.21], [12.18, 6.08, 11.19], [0.6, 3.03, 11.35], [2.47, 5.73, 11.05], [1.47, 10.3, 11.02], [7.88, 3.72, 8.12], [1.84, 1.8, 9.34], [0.82, 4.37, 9.29]], "Si": [[6.04, 6.67, 7.58], [12.29, 7.2, 0.1], [5.72, 8.87, 6.83], [9.33, 5.78, 12.28], [6.63, 2.2, 2.78], [3.2, 10.46, 11.47], [4.14, 0.21, 11.06], [7.39, 9.81, 8.17], [0.89, 3.4, 4.04], [6.56, 8.85, 10.14], [0.66, 10.41, 9.36], [9.14, 2.27, 10.38], [6.4, 12.17, 10.4], [7.04, 9.83, 12.14], [1.09, 5.71, 10.18], [1.55, 11.29, 7.36], [11.17, 6.61, 6.11], [0.71, 7.77, 3.56], [3.82, 6.51, 10.41], [11.85, 12.24, 2.86], [9.19, 2.88, 5.22], [6.61, 8.01, 1.31], [3.15, 3.79, 3.31], [9.29, 0.52, 8.81], [9.39, 6.07, 4.76], [10.16, 7.68, 1.05], [3.87, 9.64, 7.96], [9.62, 7.86, 3.37], [4.68, 10.98, 2.96], [7.34, 5.92, 5.84], [9.26, 9.75, 0.44], [11.09, 1.51, 7.74], [2.41, 7.52, 5.12], [10.6, 7.47, 8.23], [6.76, 11.96, 5.71], [3.34, 0.42, 3.87], [0.69, 2.8, 9.76], [5.69, 5.71, 4.3], [0.97, 1.03, 4.35], [0.31, 9.46, 12.16], [8.44, 10.65, 2.39], [9.13, 4.27, 3.37], [6.02, 9.87, 4.72], [6.51, 11.54, 1.41], [5.33, 2.76, 6.58], [3.71, 11.97, 7.59], [3.4, 1.32, 9.14], [10.21, 3.99, 1.28], [6.93, 2.02, 11.07], [9.38, 6.12, 9.85], [4.27, 1.98, 2.42], [11.7, 0.61, 0.64], [3.19, 5.9, 2.28], [9.69, 9.59, 7.84], [4.32, 7.76, 1.52], [7.45, 3.71, 6.51], [3.61, 2.0, 0.16], [8.09, 1.03, 4.41], [7.16, 12.1, 8.1], [0.14, 3.9, 1.91], [9.74, 11.79, 3.87], [5.1, 3.36, 10.99], [10.62, 10.67, 5.8], [7.49, 1.27, 0.85], [4.31, 7.5, 3.83], [4.55, 3.31, 8.71], [4.7, 0.66, 5.77], [5.74, 5.54, 11.25], [10.77, 3.56, 6.84], [1.87, 9.04, 6.83], [11.27, 8.62, 4.82], [12.21, 0.07, 6.28], [0.33, 4.75, 5.98], [3.28, 9.82, 1.43], [4.2, 8.84, 10.12], [4.15, 4.29, 5.31], [9.37, 4.02, 8.8], [0.48, 8.2, 8.52], [1.06, 9.57, 2.08], [10.69, 11.05, 9.47], [10.92, 10.97, 11.78], [4.01, 5.58, 8.24], [0.92, 6.13, 1.91], [7.12, 5.82, 0.75], [7.09, 6.61, 9.67], [2.53, 5.54, 6.44], [1.14, 2.3, 0.4], [9.75, 1.88, 0.32], [7.51, 8.76, 3.32], [6.9, 4.52, 2.69]]}}, "density": {"method": "It's an input.", "g_per_cm3": 2.39}, "pressure": {"method": "The static pressure at that density, in r²SCAN+rVV10 by our DFT code.", "known_error": "It was within 1.5 GPa of VASP's in 19 films. It depends on the quench, and isn't a prediction of a deposited film's stress.", "gpa": 2.0}, "thermal_conductivity": {"method": "Calculated by the harmonic theory of Allen and Feldman, in r²SCAN+rVV10 without spin, by our plane-wave PAW DFT code. That relaxed the cell's atoms again at its volume, to 0.003 eV/Å, and found its force constants by perturbation theory, at 500 eV and the k-point (¼, ¼, ¼). They were interpolated to 4×4×4 wavevectors, with the long-ranged forces of the Born charges. A mode's diffusivity sums its couplings to the others by the heat flux, and we gave that sum's delta function a Gaussian's standard deviation of 1.2 meV, which is four spacings of the lower half of the modes. The modes have Bose–Einstein statistics, and the structure is frozen at every temperature. Anharmonicity, the long free paths of sound waves, any electrons' heat and a film's interfaces are left out.", "known_error": "It failed its check, and can read far too low. For 17 films of silicon nitride, silicon and carbon at room temperature, it gave a median 0.7 of the measured value, and 0.4 to 1.0 for eight in ten. It told them apart no better than one constant does. Hydrogenated silicon came out at a third of the measured value, and a bulk diamond-like carbon at under a tenth. Three carbon films read 0.8 to 1.5 at room temperature, and 0.4 to 0.9 at 100 K.", "cautions": ["Some of these results are doubtful; see the notes after them."], "at_300_k_w_per_m_k": 0.748, "along_x_y_and_z_at_300_k_w_per_m_k": [0.757, 0.724, 0.762], "by_temperature_w_per_m_k": {"100 K": 0.447, "150 K": 0.589, "200 K": 0.67, "250 K": 0.718, "300 K": 0.748, "400 K": 0.781, "500 K": 0.797, "600 K": 0.807}, "notes_on_the_results": {"cautions": ["In this cell, halving or doubling the Gaussian changes the value at 300 K by 10%.", "In this cell, halving or doubling the Gaussian changes the value at 100 K by 15%."]}}, "dielectric_response": {"method": "Perturbation theory in r²SCAN+rVV10 by our DFT code, on a shifted 2×2×2 mesh, with the ions' part from the harmonic modes at Γ. One soft mode can dominate that part in a cell.", "known_error": "These weren't checked against measurements, and defect levels in a quenched cell's gap can inflate them. In 16 cells the electronic constant was a median 7% above that of a method in VASP, and the static one 11%.", "electronic_dielectric_constant": 15.3, "static_dielectric_constant": 17.2, "mean_born_charges_e": {"O": -2.8, "Si": 0.31}}, "run_times": ["r²SCAN+rVV10 relaxation, perturbation theory with a field and Allen–Feldman sums in our DFT code (100 atoms): 1,682 s on 16 vCPUs (AMD EPYC)."]}